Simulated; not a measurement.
{"formula": "La5YN5", "space_group": "C2/m", "property": "orbital make-up of the electronic states", "method": {"name": "r²SCAN, with Löwdin's projections of the states", "program": "our DFT code", "known_error": "In our tests on 61 crystals, our DFT code and VASP agreed within 0.05 eV on a centre and 1 point on a share nine times in ten, but another choice of orbitals often changes a share by 10 to 60% of itself, and typically moves a centre by 0.1 eV, or by 0.3 for an early metal's d and 0.7 for a metal's p."}, "notes": ["Our DFT code projects the states on free atoms' orbitals, made orthogonal by Löwdin's method, and our own script averages over energy, so counts and shares are approximate.", "A shell's centre is the mean energy of the middle 80% of its filled states, over all its element's atoms, and its marks are the means around their 10% and 90% points. Its count includes its share of the bonds, so a formally empty shell has one too.", "What a shell has below the lowest energy that is counted, as in the 2s bands of N, O and F, is left out, so its count can be short.", "Energies are from the Fermi level, and states are counted down to −12 eV. A shell may have gaps between its marks, so its centre is a mean and needn't be a level. Weight in a distant band can pull a mark far out, and the centre too.", "Densities of states are of both spins, and are converged to about 5%, except beside narrow peaks and in dips. Those at the Fermi level are averaged over about 0.1 eV, so beside a steep edge they take in its tail.", "The rest of the states lies in shells that aren't named, such as most elements' outer s, or in no orbital, as between the atoms. Most metals' empty p shells aren't projected on, so their neighbours' counts and shares take in part of that weight.", "The d shells of La and Y are wide enough to take in part of the neighbours' states, so their weight in the filled states and at the Fermi level can be too high.", "The f shell of La is empty in the free atom, so its count is mixed in from other states, and its weight in the filled states and at the Fermi level depends much on the projection."], "values": {"filled_shells": {"La 5d": {"electrons_per_atom": 1.6, "centre_eV": -2.4, "lower_mark_eV": -3.7, "upper_mark_eV": -0.4}, "La 4f": {"electrons_per_atom": 0.2, "centre_eV": -2.19, "lower_mark_eV": -3.4, "upper_mark_eV": -0.5}, "Y 4d": {"electrons_per_atom": 1.4, "centre_eV": -2.61, "lower_mark_eV": -3.6, "upper_mark_eV": -0.9}, "N 2p": {"electrons_per_atom": 4.0, "centre_eV": -2.68, "lower_mark_eV": -3.6, "upper_mark_eV": -1.8}}, "states_at_the_fermi_level_per_eV_per_atom": 0.32, "mean_states_per_eV_per_atom_in_ranges_from_the_fermi_level": {"−1.5 to 0 eV": 0.2, "−0.3 to 0 eV": 0.3, "0 to 0.3 eV": 0.39, "0 to 1.5 eV": 0.5}, "shares_at_the_fermi_level_percent": {"La 5d": 67, "N 2p": 8, "La 4f": 8, "Y 4d": 7, "the rest": 10}, "states_at_the_fermi_level_per_eV_per_atom_of_its_element": {"La 5d": 0.48, "La 4f": 0.055, "Y 4d": 0.24, "N 2p": 0.06}}, "structure": {"cell": {"a": 11.618, "b": 5.246, "c": 7.368, "beta": 108.61}, "sites": [["La", "2a", 0, 0, 0], ["La", "4i", 0.33, 0, 0.1769], ["La", "4i", 0.3296, 0, 0.6569], ["Y", "2c", 0, 0, 0.5], ["N", "2d", 0, 0.5, 0.5], ["N", "4i", 0.1574, 0, 0.8207], ["N", "4i", 0.1661, 0, 0.3401]], "relaxed_in": "r²SCAN", "starting_structure": "a calculated one from the Alexandria database"}, "ground_state": {"method": "r²SCAN", "program": "our DFT code", "energy_above_hull_meV_per_atom": 62, "magnetic_order": "none"}, "notes_on_the_results": {"notes": ["Within 1.5 eV of the Fermi level the density of states, per eV and atom and averaged over about 0.1 eV, is highest (0.67) at +1.20 eV. Within 1.5 eV of the Fermi level it is lowest (0.007) at −1.20 eV."]}, "run_times": {"this_property": ["Our DFT code, r²SCAN single point with density of states (11 atoms, 320 k-points, 1,960-point k-mesh for the density of states): 49 s on 16 vCPUs (AMD EPYC)."]}}